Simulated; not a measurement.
{"formula": "LiSr2Al(CN2)4", "space_group": "C2/c", "property": "elastic stiffness", "method": {"name": "r²SCAN, from the stresses under strains of about 1% with the atoms relaxed, at 0 K", "program": "dft", "known_error": "In our tests of r²SCAN on semiconductors and insulators without moments, the bulk modulus was typically 6% from the measured one (167 crystals), and the shear modulus 4%, mostly too high (57)."}, "notes": ["The constants are the independent ones, in Voigt's notation, with x along a and y in the plane of a and b.", "The remaining notes are on the crystal's structure and ground state.", "The gap in r²SCAN is typically 20 to 30% too narrow, by our tests."], "caution": "Some of these results are doubtful; see the notes after them.", "values": {"bulk_modulus_GPa": null, "shear_modulus_GPa": null, "young_modulus_GPa": null, "poisson_ratio": null, "elastically_stable": false, "elastic_constants_GPa": {"C11": 70.7, "C12": 41.9, "C13": 28.4, "C22": 203, "C23": 49.1, "C33": 78.1, "C44": 1.3, "C55": 24.9, "C66": 1.6, "C15": 3.2, "C25": 9.3, "C35": 4.8, "C46": 2.5}, "density_g_per_cm3": 2.7}, "structure": {"cell": {"a": 7.242, "b": 19.869, "c": 7.246, "beta": 119.51}, "sites": [["Li", "4e", 0, 0.1315, 0.25], ["Sr", "4e", 0, 0.6262, 0.25], ["Sr", "4e", 0, 0.8745, 0.25], ["Al", "4e", 0, 0.3669, 0.25], ["C", "8f", 0.1253, 0.2511, 0.1241], ["C", "8f", 0.233, 0.4774, 0.4813], ["N", "8f", 0.1203, 0.3136, 0.1287], ["N", "8f", 0.134, 0.1907, 0.1157], ["N", "8f", 0.219, 0.4145, 0.4678], ["N", "8f", 0.2514, 0.4626, -0.0009]], "relaxed_in": "r²SCAN", "starting_structure": "a calculated one from the Materials Cloud three-dimensional crystals database, as copied in the data set Massive Atomic Diversity"}, "ground_state": {"method": "r²SCAN", "program": "dft", "energy_above_hull_meV_per_atom": 7, "magnetic_order": "none"}, "notes_on_the_results": {"notes": ["The crystal is mechanically unstable, and has no moduli: a strain in the proportions ε₄ = 1, ε₆ = −1 lowers its energy. That strain's stiffness is so near zero that a small error could reverse this."]}, "run_times": {"this_property": ["r²SCAN relaxation in a fixed cell for the elastic constants, 9 runs (32 atoms, 48 k-points): from 15 s (3 steps) to 77 s (7 steps) on 16 vCPUs (AMD EPYC), summing to 6.3 min."]}}